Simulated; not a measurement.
{"formula": "BaMg2As2", "space_group": "P-3m1", "property": "point defect", "of": {"defect": "Mg on Ba's site"}, "method": {"name": "HSE06 supercell at one k-point, with the atoms held where r²SCAN+rVV10 left them after a search in PBEsol, and corrected for its size", "program": "VASP 6.6.1, with our DFT code for the band gap and the permittivities, and pydefect 0.10.1 for the correction", "known_error": "This sort of defect wasn't checked systematically, but donors' levels deeper than 0.1 eV were 0.3 eV from measured ones on average, and anion vacancies' 0.5 eV."}, "notes": ["Charges from +2 to −2 were calculated, in a supercell of 50 atoms whose images lie 10.9 Å apart. There, at one mean-value k-point, away from Γ, VASP relaxed 19 defect structures with PBEsol, and then, with r²SCAN+rVV10, the best at each charge that the defect held. A relaxation stops, often at its first step in the second functional, once it is predicted to gain under 4 meV more in the first or 8 meV in the second, and that gain is counted. One that runs out of steps may have up to 50 meV left. The size correction (after Kumagai and Oba) uses a static permittivity of 13.5 to 15.6 by axis.", "An electron that might trap itself beside it wasn't sought. Only the nearest neighbours are listed, so longer bonds may be left out.", "The remaining notes are on the crystal's structure and ground state.", "The gap in r²SCAN+rVV10 is typically 20 to 30% too narrow, by our tests."], "values": {"host_band_gap_eV": 1.67, "stable_charges": [0], "transition_levels": []}, "structure": {"cell": {"a": 4.47, "c": 7.724}, "sites": [["Ba", "1a", 0, 0, 0], ["Mg", "2d", "1/3", "2/3", 0.3772], ["As", "2d", "1/3", "2/3", 0.7265]], "relaxed_in": "r²SCAN+rVV10", "starting_structure": "a calculated one from the Materials Project"}, "ground_state": {"method": "r²SCAN+rVV10", "program": "our DFT code", "energy_above_hull_meV_per_atom": 0, "magnetic_order": "none"}, "notes_on_the_results": {"notes": ["VASP then ran HSE06 on two of the defect's structures and on the perfect cell, with the atoms held. Those are the states that were stable in r²SCAN or might become so, and the hybrid hasn't tested any other charge. The valence-band top is the perfect cell's highest level, moved by r²SCAN's step from its k-point to the true top, and the gap of 1.7 eV is HSE06's by our DFT code.", "The defect is neutral at every Fermi level, with no level found in the gap. No positive state was found to be stable in the gap (though the crossing (+2/0) lies only 0.06 eV inside the valence band). No negative state was found to be stable in the gap.", "Counting from the valence-band top, the study from r²SCAN+rVV10's energies, in the same gap, has no level in the gap.", "At a charge of 0, it has 5 As at 2.86 to 3.30 Å and 4 Mg at 3.62 to 3.92 Å, where Ba had 6 As at 3.34 Å and 6 Mg at 3.89 Å (of which 2 Mg are now 4.13 to 4.16 Å away and 1 As is now 3.75 Å away), and lies 0.4 Å off the site."]}, "run_times": {"this_property": ["Our DFT code, r²SCAN single point, 2 runs (5 atoms): 5 s (75 k-points) and 10 s (375 k-points) on 4 vCPUs (AMD EPYC).", "Our DFT code, r²SCAN single point with band energies, 4 runs (5 atoms): from 6 s (75 k-points, bands at 12 k-points) to 11 s (75 k-points, bands at 68 k-points) on 4 vCPUs (AMD EPYC), summing to 33 s.", "Our DFT code, HSE06 single point with band energies (5 atoms, 144 k-points, bands at 1 k-point): 24 s on 16 vCPUs (AMD EPYC).", "Our DFT code, r²SCAN DFPT Γ-point phonons, permittivity and Born charges with their ground state (5 atoms, 144 k-points, 320-point k-mesh for the density and further k-points of its own for the field's response): 25 s on 16 vCPUs (AMD EPYC).", "pydefect, finite-size charge corrections, 24 runs: 2 to 3 s each on 4 vCPUs, summing to 51 s.", "Its runs, timed or not, include those on the perfect crystal, and the semilocal search for the defect's structures."]}}